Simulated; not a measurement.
{"material": "amorphous AlBO₃ on InGaP₂", "family": "amorphous insulators on silicon, germanium and other cubic channels", "design": {"channel": "InGaP2", "host": "B", "guest": "Al", "share": 0.5, "nitrogen": 0}, "what": "one periodic stack of amorphous AlBO₃ and InGaP₂(001), with two interfaces", "formula": "Al32Ga24In24B32O108P40", "method": "A stack is periodic, with two abrupt interfaces on InGaP₂(001), and has no native oxide, interlayer, hydrogen or fixed charge. Both of the channel's faces end in Ga and In. The insulator has just enough extra anions to take the electrons of the faces' cut bonds. The channel is an unstrained, ordered cell of eight atoms, and not a random alloy. The insulator was melted and quenched between the faces by the learned potential PET-MAD, with every mass set to 25 u, under restraints that keep the channel whole, its back bonds free of anions, the anions apart and the film unpolarised. Then r²SCAN relaxed it for up to about eight steps at one k-point, with the channel's inner planes held, and lined up the two sides by the potentials at their atoms. The insulator's edges are medians over 6 cells of the glass alone, which PET-MAD quenched and r²SCAN relaxed. They are from PBE0 with 1/ε∞ of exact exchange, in one snapshot of PET-MAD's zero-point and 300 K vibrations. The channel's edges are HSE06's at r²SCAN's lattice, with the valence edge raised as spin–orbit coupling raises r²SCAN's. The code is our DFT code, but for the channel's lattice and spin–orbit shift and the glass's ε∞, which are VASP's.", "check_against_measurements": {"summary": "This method failed its check, against internal photoemission from one group on 12 channels and photoemission from seven groups on silicon. Between channels, a change in the insulator's conduction edge over the channel's valence edge was 0.68 eV off (root mean square), where 0.5 was allowed and predicting no change gives 0.70. A change of insulator was 0.69 eV off for electrons, against 0.64, and 0.87 for holes, against 0.92. Without silica, both were about twice as far off as predicting no change. Against internal photoemission, the conduction edges of insulators other than silica lay 0.5 eV too low on silicon, on average, and 0.5 eV too high on germanium. Barriers for holes were 0.7 eV too high on average, and Al₂O₃'s and HfO₂'s on silicon 0.9 to 2.3 eV too high. Nine of the alloy channels weren't compared, SiGe among them. The channel's gap, which the barrier for electrons subtracts, is unchecked, as are the density, the permittivity and the bonds.", "properties": {}}, "caveats": ["The potential feels no long-range field, and it sets where the ions near the interface end up, and so the interface's dipole. Melting eight pairs again in r²SCAN moved their mean barriers by up to 0.7 eV, and the standard errors leave that out.", "A stack has a gap if r²SCAN gives it over 0.3 eV at its one k-point. The others are averaged in, and the mean is unsound if they are the majority.", "By our own rule, a cell is partly crystallised if its cations' strongest Bragg peak is over half a perfect crystal's. Glassy ones have 0.15 to 0.4 of it, and some lie between.", "The hybrid's gaps of these glasses can miss those of real films by about 2 eV either way. Silica's is 9.9 eV against a measured 8.9 (Afanas'ev and Stesmans, 2000)."], "this_stack": {"electron_barrier_ev": 3.656, "hole_barrier_ev": 3.083, "r2scan_gap_at_one_k_point_ev": 2.147}, "mean_of_all_stacks": {"electron_barrier_ev": 3.414, "hole_barrier_ev": 3.325, "percent_with_a_gap": 100.0}, "partly_crystallised": false, "strongest_bragg_peak_of_the_cations": 0.128, "mean_atom_of_the_channel_faces": {"bonds_to_insulator_anions": 2.375, "bonds_to_insulator_cations": 0.125, "bonds_along_the_face": 0.0, "share_with_under_four_bonds": 0.0}, "largest_force_left_ev_angstrom": 0.119, "quench_ps": 14.1, "structure_from_learned_potential": {"lattice_angstrom": [[11.355, 0.0, 0.0], [0.0, 11.355, 0.0], [0.0, 0.0, 32.448]], "sites_fractional": [["Ga", 0.0044, 0.9788, 0.4355], ["In", 0.2892, 0.2904, 0.4442], ["Ga", 0.9874, 0.4831, 0.429], ["In", 0.2891, 0.7944, 0.4462], ["Ga", 0.5203, 0.0049, 0.4323], ["In", 0.7576, 0.2426, 0.4464], ["Ga", 0.5014, 0.5091, 0.4194], ["In", 0.7748, 0.7692, 0.4458], ["P", 0.1224, 0.3629, 0.3932], ["P", 0.3893, 0.1355, 0.3971], ["P", 0.13, 0.8684, 0.3937], ["P", 0.3718, 0.642, 0.3921], ["P", 0.6283, 0.3649, 0.3927], ["P", 0.8914, 0.1243, 0.3979], ["P", 0.6283, 0.868, 0.3943], ["P", 0.8876, 0.6332, 0.3946], ["Ga", 0.0009, 0.2445, 0.3503], ["In", 0.2525, 0.0065, 0.3512], ["Ga", 0.0066, 0.7509, 0.3503], ["In", 0.246, 0.5013, 0.3496], ["Ga", 0.504, 0.2514, 0.3498], ["In", 0.7545, 0.0038, 0.3513], ["Ga", 0.5032, 0.752, 0.3499], ["In", 0.7541, 0.504, 0.3504], ["P", 0.1144, 0.125, 0.3062], ["P", 0.3856, 0.375, 0.3062], ["P", 0.1144, 0.625, 0.3062], ["P", 0.3856, 0.875, 0.3062], ["P", 0.6144, 0.125, 0.3062], ["P", 0.8856, 0.375, 0.3062], ["P", 0.6144, 0.625, 0.3062], ["P", 0.8856, 0.875, 0.3062], ["Ga", 0.0, 0.0, 0.2625], ["In", 0.25, 0.25, 0.2625], ["Ga", 0.0, 0.5, 0.2625], ["In", 0.25, 0.75, 0.2625], ["Ga", 0.5, 0.0, 0.2625], ["In", 0.75, 0.25, 0.2625], ["Ga", 0.5, 0.5, 0.2625], ["In", 0.75, 0.75, 0.2625], ["P", 0.1144, 0.375, 0.2187], ["P", 0.3856, 0.125, 0.2187], ["P", 0.1144, 0.875, 0.2187], ["P", 0.3856, 0.625, 0.2187], ["P", 0.6144, 0.375, 0.2187], ["P", 0.8856, 0.125, 0.2187], ["P", 0.6144, 0.875, 0.2187], ["P", 0.8856, 0.625, 0.2187], ["Ga", 0.0, 0.25, 0.175], ["In", 0.25, 0.0, 0.175], ["Ga", 0.0, 0.75, 0.175], ["In", 0.25, 0.5, 0.175], ["Ga", 0.5, 0.25, 0.175], ["In", 0.75, 0.0, 0.175], ["Ga", 0.5, 0.75, 0.175], ["In", 0.75, 0.5, 0.175], ["P", 0.1144, 0.125, 0.1312], ["P", 0.3856, 0.375, 0.1312], ["P", 0.1144, 0.625, 0.1312], ["P", 0.3856, 0.875, 0.1312], ["P", 0.6144, 0.125, 0.1312], ["P", 0.8856, 0.375, 0.1312], ["P", 0.6144, 0.625, 0.1312], ["P", 0.8856, 0.875, 0.1312], ["Ga", 0.0054, 0.9989, 0.0905], ["In", 0.2493, 0.2512, 0.085], ["Ga", 0.005, 0.4921, 0.0871], ["In", 0.2528, 0.7479, 0.0864], ["Ga", 0.5037, 0.9997, 0.0873], ["In", 0.7463, 0.255, 0.0884], ["Ga", 0.5023, 0.5005, 0.0864], ["In", 0.7575, 0.7405, 0.0871], ["P", 0.1195, 0.3778, 0.0378], ["P", 0.3923, 0.1265, 0.0415], ["P", 0.1243, 0.888, 0.0444], ["P", 0.3909, 0.6265, 0.0402], ["P", 0.6293, 0.3925, 0.0425], ["P", 0.8811, 0.1148, 0.0518], ["P", 0.6181, 0.8688, 0.0454], ["P", 0.894, 0.6134, 0.0441], ["Ga", 0.9842, 0.2397, 0.0083], ["In", 0.2816, 0.98, 0.9976], ["Ga", 0.0141, 0.7492, 0.0076], ["In", 0.2644, 0.5145, 0.9904], ["Ga", 0.5393, 0.236, 0.0067], ["In", 0.7657, 0.9789, 0.0041], ["Ga", 0.5091, 0.758, 0.997], ["In", 0.7581, 0.521, 0.9866], ["B", 0.1839, 0.1528, 0.707], ["Al", 0.0388, 0.5112, 0.9169], ["O", 0.6131, 0.5696, 0.5791], ["B", 0.683, 0.9203, 0.5307], ["Al", 0.3342, 0.9434, 0.7], ["B", 0.3844, 0.1014, 0.5575], ["B", 0.2255, 0.1238, 0.9179], ["Al", 0.3626, 0.8993, 0.9157], ["O", 0.1889, 0.1382, 0.6658], ["Al", 0.9332, 0.8744, 0.5311], ["B", 0.5339, 0.4153, 0.9453], ["Al", 0.872, 0.3828, 0.5199], ["B", 0.9559, 0.2786, 0.8013], ["O", 0.8936, 0.1112, 0.5961], ["O", 0.6199, 0.4998, 0.937], ["O", 0.6772, 0.1825, 0.753], ["B", 0.5358, 0.8136, 0.7384], ["O", 0.2976, 0.0406, 0.5755], ["B", 0.731, 0.7358, 0.6972], ["O", 0.1904, 0.2551, 0.5911], ["O", 0.28, 0.2226, 0.9319], ["O", 0.9017, 0.6595, 0.8348], ["Al", 0.8125, 0.1657, 0.8632], ["B", 0.6193, 0.6447, 0.9278], ["Al", 0.2964, 0.3664, 0.9098], ["O", 0.3819, 0.0165, 0.6542], ["B", 0.5646, 0.0658, 0.8955], ["O", 0.5521, 0.4952, 0.8427], ["B", 0.6501, 0.5719, 0.4805], ["B", 0.5037, 0.5307, 0.5837], ["O", 0.8362, 0.0778, 0.9538], ["O", 0.0761, 0.0414, 0.6149], ["Al", 0.3449, 0.3173, 0.5979], ["O", 0.5801, 0.8776, 0.5148], ["O", 0.103, 0.9171, 0.5343], ["B", 0.9991, 0.5934, 0.835], ["Al", 0.125, 0.3515, 0.5555], ["Al", 0.8871, 0.7116, 0.9295], ["B", 0.6296, 0.7735, 0.8085], ["O", 0.6342, 0.4828, 0.7765], ["O", 0.6619, 0.1207, 0.8975], ["O", 0.4142, 0.2137, 0.5659], ["O", 0.7766, 0.8407, 0.534], ["O", 0.3773, 0.8483, 0.5347], ["O", 0.2594, 0.0094, 0.9335], ["O", 0.4543, 0.2851, 0.7793], ["Al", 0.2346, 0.8193, 0.5486], ["O", 0.7932, 0.3471, 0.707], ["B", 0.8933, 0.3134, 0.9338], ["B", 0.4562, 0.914, 0.5133], ["B", 0.2901, 0.4731, 0.7564], ["B", 0.7617, 0.2073, 0.7837], ["O", 0.7416, 0.6183, 0.7022], ["O", 0.3561, 0.5643, 0.8556], ["B", 0.9131, 0.9425, 0.8931], ["Al", 0.2445, 0.9957, 0.6239], ["O", 0.6976, 0.8464, 0.8297], ["O", 0.068, 0.4855, 0.5291], ["O", 0.7994, 0.8012, 0.6719], ["Al", 0.8158, 0.6629, 0.5435], ["B", 0.3354, 0.2801, 0.7891], ["B", 0.9629, 0.0146, 0.6015], ["O", 0.4112, 0.8642, 0.9686], ["O", 0.6704, 0.4482, 0.6432], ["B", 0.2908, 0.5638, 0.5686], ["B", 0.1271, 0.4518, 0.4931], ["O", 0.4739, 0.4233, 0.603], ["O", 0.6462, 0.1235, 0.9891], ["O", 0.3943, 0.8409, 0.8621], ["O", 0.4172, 0.3721, 0.8755], ["O", 0.5393, 0.2734, 0.5017], ["O", 0.6169, 0.4656, 0.4975], ["O", 0.8715, 0.0278, 0.8687], ["Al", 0.676, 0.2585, 0.7036], ["Al", 0.0974, 0.6437, 0.5178], ["B", 0.0715, 0.0096, 0.5096], ["O", 0.0099, 0.496, 0.8633], ["B", 0.6129, 0.5422, 0.811], ["O", 0.4583, 0.0491, 0.5261], ["Al", 0.7828, 0.7355, 0.8556], ["O", 0.5804, 0.3008, 0.9524], ["B", 0.1609, 0.712, 0.9347], ["Al", 0.7772, 0.4812, 0.6836], ["Al", 0.8962, 0.7775, 0.6303], ["O", 0.9138, 0.8761, 0.4681], ["O", 0.9915, 0.9686, 0.9251], ["O", 0.7234, 0.2031, 0.8224], ["O", 0.9799, 0.2874, 0.5448], ["O", 0.9628, 0.7134, 0.5299], ["O", 0.5138, 0.6811, 0.9103], ["O", 0.0961, 0.5917, 0.81], ["O", 0.8568, 0.3152, 0.9745], ["B", 0.4406, 0.4754, 0.8575], ["O", 0.2569, 0.4464, 0.5736], ["O", 0.6586, 0.6566, 0.8165], ["Al", 0.4622, 0.1436, 0.67], ["O", 0.2802, 0.1739, 0.7922], ["O", 0.207, 0.6496, 0.5601], ["Al", 0.1384, 0.4474, 0.8248], ["O", 0.2744, 0.3877, 0.792], ["O", 0.8236, 0.4972, 0.5521], ["O", 0.9052, 0.5559, 0.945], ["O", 0.0039, 0.3394, 0.9211], ["O", 0.6024, 0.6125, 0.4451], ["O", 0.1566, 0.7017, 0.9777], ["O", 0.8099, 0.2671, 0.9077], ["Al", 0.0738, 0.2569, 0.8788], ["O", 0.1908, 0.75, 0.4956], ["O", 0.8906, 0.7988, 0.9752], ["O", 0.0613, 0.6791, 0.9137], ["O", 0.4668, 0.1013, 0.7226], ["O", 0.3979, 0.5148, 0.7508], ["Al", 0.5933, 0.1315, 0.5126], ["O", 0.1911, 0.4765, 0.9337], ["O", 0.732, 0.6743, 0.9055], ["O", 0.5289, 0.8086, 0.7852], ["O", 0.1395, 0.1244, 0.8893], ["O", 0.89, 0.4026, 0.4654], ["O", 0.6077, 0.2003, 0.6588], ["O", 0.6294, 0.0973, 0.4601], ["O", 0.116, 0.0447, 0.4731], ["O", 0.3973, 0.2742, 0.6488], ["O", 0.8156, 0.6763, 0.5984], ["O", 0.9542, 0.0413, 0.5205], ["B", 0.9588, 0.0591, 0.9499], ["O", 0.2068, 0.8857, 0.6724], ["B", 0.5291, 0.3827, 0.4889], ["O", 0.303, 0.9621, 0.7896], ["O", 0.8768, 0.2331, 0.774], ["O", 0.1928, 0.4876, 0.7355], ["Al", 0.4328, 0.9198, 0.8154], ["O", 0.9548, 0.241, 0.8423], ["O", 0.1861, 0.3478, 0.4968], ["O", 0.186, 0.3525, 0.8652], ["O", 0.4061, 0.5957, 0.5702], ["O", 0.8795, 0.4851, 0.6392], ["O", 0.2393, 0.0584, 0.7305], ["O", 0.0373, 0.1265, 0.971], ["O", 0.1342, 0.242, 0.7262], ["B", 0.9651, 0.4139, 0.6571], ["Al", 0.5151, 0.4193, 0.7525], ["O", 0.4319, 0.4166, 0.4635], ["O", 0.9939, 0.4474, 0.6959], ["O", 0.9264, 0.9005, 0.5929], ["O", 0.7815, 0.247, 0.5135], ["O", 0.1174, 0.5387, 0.4643], ["Al", 0.7144, 0.1946, 0.9467], ["O", 0.6422, 0.792, 0.7226], ["O", 0.4203, 0.9164, 0.4664], ["Al", 0.542, 0.3573, 0.6487], ["O", 0.0098, 0.3185, 0.638], ["Al", 0.3846, 0.6916, 0.882], ["O", 0.2661, 0.7487, 0.9155], ["Al", 0.7529, 0.5241, 0.6028], ["Al", 0.8779, 0.1574, 0.5451], ["B", 0.2752, 0.0653, 0.7728], ["O", 0.7004, 0.0397, 0.5387], ["Al", 0.0798, 0.3845, 0.7331], ["O", 0.5164, 0.0459, 0.8117], ["Al", 0.5289, 0.1383, 0.7702], ["O", 0.5527, 0.3616, 0.7057], ["O", 0.21, 0.8445, 0.6043], ["B", 0.1488, 0.8189, 0.6415], ["O", 0.7407, 0.6415, 0.4949], ["O", 0.047, 0.7623, 0.645], ["Al", 0.0916, 0.1966, 0.6276], ["O", 0.4341, 0.8459, 0.7213], ["O", 0.0371, 0.3609, 0.7888], ["O", 0.8793, 0.8265, 0.8895], ["O", 0.472, 0.0126, 0.9031], ["O", 0.635, 0.6827, 0.9713], ["O", 0.4141, 0.4315, 0.952]]}, "structure_after_r2scan": {"lattice_angstrom": [[11.355, 0.0, 0.0], [0.0, 11.355, 0.0], [0.0, 0.0, 32.448]], "sites_fractional": [["Ga", 0.0003, 0.9772, 0.4348], ["In", 0.2792, 0.2853, 0.4447], ["Ga", 0.9747, 0.4694, 0.4311], ["In", 0.2897, 0.7911, 0.4516], ["Ga", 0.5177, 0.0103, 0.4302], ["In", 0.7479, 0.2388, 0.444], ["Ga", 0.4921, 0.5052, 0.4173], ["In", 0.7601, 0.7587, 0.4433], ["P", 0.1151, 0.3594, 0.3933], ["P", 0.3842, 0.1377, 0.3961], ["P", 0.1304, 0.8648, 0.3957], ["P", 0.3654, 0.6435, 0.3924], ["P", 0.6224, 0.3629, 0.3912], ["P", 0.8886, 0.1228, 0.3974], ["P", 0.6232, 0.8682, 0.3932], ["P", 0.8858, 0.6274, 0.3958], ["Ga", 0.9984, 0.243, 0.3497], ["In", 0.2499, 0.0031, 0.3518], ["Ga", 0.0065, 0.7492, 0.3514], ["In", 0.2416, 0.4986, 0.3505], ["Ga", 0.5002, 0.249, 0.3487], ["In", 0.7535, 0.0018, 0.3509], ["Ga", 0.4994, 0.75, 0.3497], ["In", 0.7526, 0.5022, 0.3504], ["P", 0.1144, 0.125, 0.3062], ["P", 0.3856, 0.375, 0.3062], ["P", 0.1144, 0.625, 0.3062], ["P", 0.3856, 0.875, 0.3062], ["P", 0.6144, 0.125, 0.3062], ["P", 0.8856, 0.375, 0.3062], ["P", 0.6144, 0.625, 0.3062], ["P", 0.8856, 0.875, 0.3062], ["Ga", 0.0, 0.0, 0.2625], ["In", 0.25, 0.25, 0.2625], ["Ga", 0.0, 0.5, 0.2625], ["In", 0.25, 0.75, 0.2625], ["Ga", 0.5, 0.0, 0.2625], ["In", 0.75, 0.25, 0.2625], ["Ga", 0.5, 0.5, 0.2625], ["In", 0.75, 0.75, 0.2625], ["P", 0.1144, 0.375, 0.2187], ["P", 0.3856, 0.125, 0.2187], ["P", 0.1144, 0.875, 0.2187], ["P", 0.3856, 0.625, 0.2187], ["P", 0.6144, 0.375, 0.2187], ["P", 0.8856, 0.125, 0.2187], ["P", 0.6144, 0.875, 0.2187], ["P", 0.8856, 0.625, 0.2187], ["Ga", 0.0, 0.25, 0.175], ["In", 0.25, 0.0, 0.175], ["Ga", 0.0, 0.75, 0.175], ["In", 0.25, 0.5, 0.175], ["Ga", 0.5, 0.25, 0.175], ["In", 0.75, 0.0, 0.175], ["Ga", 0.5, 0.75, 0.175], ["In", 0.75, 0.5, 0.175], ["P", 0.1144, 0.125, 0.1312], ["P", 0.3856, 0.375, 0.1312], ["P", 0.1144, 0.625, 0.1312], ["P", 0.3856, 0.875, 0.1312], ["P", 0.6144, 0.125, 0.1312], ["P", 0.8856, 0.375, 0.1312], ["P", 0.6144, 0.625, 0.1312], ["P", 0.8856, 0.875, 0.1312], ["Ga", 0.002, 0.0018, 0.0905], ["In", 0.2444, 0.2549, 0.0852], ["Ga", 0.0013, 0.495, 0.0869], ["In", 0.2489, 0.7507, 0.086], ["Ga", 0.4999, 0.0017, 0.0872], ["In", 0.7429, 0.2581, 0.0883], ["Ga", 0.4974, 0.5043, 0.0861], ["In", 0.752, 0.7452, 0.087], ["P", 0.1115, 0.378, 0.0371], ["P", 0.3841, 0.1274, 0.0418], ["P", 0.117, 0.8898, 0.0441], ["P", 0.3813, 0.6262, 0.0391], ["P", 0.6216, 0.3933, 0.042], ["P", 0.8747, 0.1148, 0.0515], ["P", 0.6084, 0.8693, 0.0445], ["P", 0.8847, 0.6137, 0.0444], ["Ga", 0.9741, 0.241, 0.0072], ["In", 0.2691, 0.9867, 0.9968], ["Ga", 0.0019, 0.7513, 0.0085], ["In", 0.2506, 0.5136, 0.9894], ["Ga", 0.5289, 0.2369, 0.0067], ["In", 0.7577, 0.9796, 0.0039], ["Ga", 0.4936, 0.7601, 0.996], ["In", 0.7434, 0.523, 0.9875], ["B", 0.1321, 0.1533, 0.7118], ["Al", 0.0211, 0.516, 0.9168], ["O", 0.58, 0.5533, 0.5763], ["B", 0.6747, 0.914, 0.5314], ["Al", 0.2825, 0.9316, 0.6997], ["B", 0.37, 0.0869, 0.5562], ["B", 0.2083, 0.1301, 0.916], ["Al", 0.345, 0.9039, 0.9152], ["O", 0.0889, 0.1361, 0.6746], ["Al", 0.9214, 0.8578, 0.5206], ["B", 0.5173, 0.4159, 0.9439], ["Al", 0.8427, 0.3663, 0.5208], ["B", 0.9276, 0.2911, 0.8009], ["O", 0.8979, 0.1081, 0.6021], ["O", 0.6027, 0.5007, 0.9358], ["O", 0.6478, 0.1851, 0.7538], ["B", 0.4968, 0.807, 0.7343], ["O", 0.2869, 0.0137, 0.571], ["B", 0.6911, 0.7127, 0.6959], ["O", 0.1572, 0.2307, 0.5928], ["O", 0.2635, 0.2299, 0.9286], ["O", 0.8753, 0.6658, 0.8348], ["Al", 0.7945, 0.1681, 0.8628], ["B", 0.5993, 0.641, 0.9286], ["Al", 0.2806, 0.3744, 0.9065], ["O", 0.3271, 0.0181, 0.6557], ["B", 0.5492, 0.0666, 0.8945], ["O", 0.5133, 0.539, 0.8378], ["B", 0.6388, 0.5629, 0.4788], ["B", 0.4718, 0.5111, 0.5818], ["O", 0.8243, 0.0801, 0.9532], ["O", 0.0696, 0.0148, 0.6123], ["Al", 0.3069, 0.2986, 0.599], ["O", 0.5704, 0.872, 0.5166], ["O", 0.0818, 0.9023, 0.5327], ["B", 0.9749, 0.602, 0.8345], ["Al", 0.0683, 0.3503, 0.5737], ["Al", 0.8721, 0.716, 0.9309], ["B", 0.5985, 0.7582, 0.8023], ["O", 0.6074, 0.444, 0.7808], ["O", 0.6475, 0.1198, 0.8976], ["O", 0.3869, 0.1989, 0.5678], ["O", 0.7686, 0.8349, 0.5321], ["O", 0.3572, 0.8366, 0.5246], ["O", 0.2438, 0.0168, 0.9325], ["O", 0.4222, 0.2787, 0.7769], ["Al", 0.2168, 0.8011, 0.5447], ["O", 0.7703, 0.325, 0.6991], ["B", 0.8779, 0.3163, 0.9333], ["B", 0.4483, 0.9124, 0.5107], ["B", 0.267, 0.4728, 0.7554], ["B", 0.7324, 0.2142, 0.7841], ["O", 0.6908, 0.5941, 0.7011], ["O", 0.3186, 0.5683, 0.8585], ["B", 0.8959, 0.9465, 0.8928], ["Al", 0.2223, 0.9698, 0.617], ["O", 0.6531, 0.8192, 0.8318], ["O", 0.0465, 0.4587, 0.5323], ["O", 0.7726, 0.7717, 0.6733], ["Al", 0.8013, 0.6514, 0.5423], ["B", 0.3042, 0.2762, 0.7877], ["B", 0.9508, 0.9944, 0.6058], ["O", 0.3957, 0.8689, 0.9681], ["O", 0.6422, 0.4283, 0.6379], ["B", 0.2575, 0.5447, 0.5711], ["B", 0.11, 0.4246, 0.4973], ["O", 0.4427, 0.4046, 0.6011], ["O", 0.6361, 0.1253, 0.9895], ["O", 0.375, 0.8421, 0.8621], ["O", 0.403, 0.3819, 0.8711], ["O", 0.5125, 0.2674, 0.5009], ["O", 0.6075, 0.4537, 0.494], ["O", 0.8555, 0.0301, 0.8675], ["Al", 0.6471, 0.2435, 0.7014], ["Al", 0.0788, 0.6222, 0.515], ["B", 0.0525, 0.0045, 0.5116], ["O", 0.99, 0.5061, 0.8632], ["B", 0.5848, 0.5393, 0.8039], ["O", 0.4522, 0.0426, 0.5261], ["Al", 0.7615, 0.7407, 0.8586], ["O", 0.5651, 0.3023, 0.952], ["B", 0.143, 0.7164, 0.9355], ["Al", 0.7382, 0.4626, 0.6804], ["Al", 0.8684, 0.7595, 0.631], ["O", 0.9036, 0.8694, 0.4641], ["O", 0.9772, 0.9708, 0.9237], ["O", 0.6997, 0.1994, 0.8231], ["O", 0.9418, 0.2712, 0.5474], ["O", 0.9451, 0.6974, 0.5258], ["O", 0.4905, 0.68, 0.913], ["O", 0.0699, 0.6003, 0.8087], ["O", 0.8443, 0.317, 0.9742], ["B", 0.4128, 0.4894, 0.8547], ["O", 0.2177, 0.4344, 0.5834], ["O", 0.6324, 0.6466, 0.7931], ["Al", 0.4244, 0.1342, 0.6713], ["O", 0.2523, 0.169, 0.7932], ["O", 0.1801, 0.6311, 0.5581], ["Al", 0.1143, 0.4563, 0.824], ["O", 0.2471, 0.3864, 0.7904], ["O", 0.7993, 0.486, 0.5515], ["O", 0.8879, 0.56, 0.9453], ["O", 0.9869, 0.3441, 0.9194], ["O", 0.5932, 0.6077, 0.4436], ["O", 0.1412, 0.7006, 0.9781], ["O", 0.794, 0.2685, 0.9075], ["Al", 0.0558, 0.2617, 0.8769], ["O", 0.1695, 0.7346, 0.4937], ["O", 0.8768, 0.804, 0.9765], ["O", 0.041, 0.6871, 0.9148], ["O", 0.4398, 0.0963, 0.7232], ["O", 0.3771, 0.5084, 0.7495], ["Al", 0.5924, 0.1367, 0.513], ["O", 0.1733, 0.4812, 0.9324], ["O", 0.7114, 0.6747, 0.9061], ["O", 0.4997, 0.8099, 0.781], ["O", 0.1207, 0.1292, 0.8877], ["O", 0.8695, 0.3866, 0.4661], ["O", 0.5712, 0.1858, 0.6576], ["O", 0.6257, 0.0962, 0.4606], ["O", 0.0985, 0.0445, 0.4761], ["O", 0.3619, 0.2652, 0.6504], ["O", 0.7855, 0.6673, 0.596], ["O", 0.9336, 0.0292, 0.5226], ["B", 0.9466, 0.0617, 0.9489], ["O", 0.1731, 0.8597, 0.6699], ["B", 0.5132, 0.3761, 0.4866], ["O", 0.2792, 0.9588, 0.7885], ["O", 0.8444, 0.2514, 0.7739], ["O", 0.1687, 0.4966, 0.7357], ["Al", 0.4095, 0.9171, 0.8143], ["O", 0.9335, 0.2469, 0.8411], ["O", 0.177, 0.3296, 0.4951], ["O", 0.1657, 0.3594, 0.8632], ["O", 0.3736, 0.5739, 0.568], ["O", 0.8485, 0.4864, 0.6398], ["O", 0.1998, 0.0548, 0.7311], ["O", 0.0265, 0.1291, 0.9693], ["O", 0.1218, 0.2501, 0.7341], ["B", 0.9424, 0.4176, 0.6522], ["Al", 0.4894, 0.4067, 0.7505], ["O", 0.4203, 0.4144, 0.4606], ["O", 0.98, 0.4282, 0.691], ["O", 0.8923, 0.8934, 0.6021], ["O", 0.7469, 0.2323, 0.5153], ["O", 0.0953, 0.5192, 0.4694], ["Al", 0.7, 0.1957, 0.9464], ["O", 0.5982, 0.7775, 0.7158], ["O", 0.4224, 0.9201, 0.4643], ["Al", 0.5107, 0.3421, 0.6463], ["O", 0.9943, 0.3393, 0.6243], ["Al", 0.3642, 0.695, 0.8831], ["O", 0.2462, 0.7553, 0.9162], ["Al", 0.7197, 0.5157, 0.6001], ["Al", 0.8471, 0.1377, 0.5483], ["B", 0.246, 0.0617, 0.7726], ["O", 0.694, 0.034, 0.5413], ["Al", 0.0591, 0.3892, 0.7331], ["O", 0.4933, 0.0432, 0.812], ["Al", 0.5003, 0.1349, 0.7703], ["O", 0.5313, 0.3562, 0.7031], ["O", 0.1942, 0.8185, 0.6014], ["B", 0.1236, 0.7931, 0.638], ["O", 0.7274, 0.6335, 0.494], ["O", 0.0228, 0.7332, 0.6389], ["Al", 0.0426, 0.1765, 0.6257], ["O", 0.3943, 0.8421, 0.7181], ["O", 0.0073, 0.3747, 0.7883], ["O", 0.8553, 0.8318, 0.8909], ["O", 0.4566, 0.0147, 0.9028], ["O", 0.6194, 0.6794, 0.9721], ["O", 0.3973, 0.4326, 0.9492]]}, "definitions": "The barrier for holes is the channel's valence edge less the insulator's, and that for electrons is the insulator's conduction edge less the channel's. By our own rule, the glass's valence edge passes over one filled level for every 20 anions, which in oxides usually puts it 0.2 to 0.7 eV under the highest, and with nitrogen can put it further. Its conduction edge passes over up to as many empty levels that are spread over fewer than ten atoms.", "run_times": ["r²SCAN and HSE06 on the channel's crystal in our DFT code (8 atoms): 85 s on 16 vCPUs (Intel Xeon).", "melt, quench and vibrations of the glass with PET-MAD, 6 runs (130 atoms): 977 to 2,703 s each on 4 vCPUs (AMD EPYC, Intel Xeon).", "r²SCAN relaxation of the glass in our DFT code, 6 runs (130 atoms): 220 to 573 s each on 16 vCPUs (AMD EPYC, Intel Xeon).", "levels of the glass in our DFT code, once with HSE06 and twice with dielectric-dependent PBE0, 6 runs (130 atoms): 246 to 554 s each on 16 vCPUs (AMD EPYC, Intel Xeon).", "melt and quench of the insulator on the channel with PET-MAD, 10 runs (260 atoms): 550 to 1,714 s each on 16 vCPUs (AMD EPYC, Intel Xeon).", "r²SCAN relaxation of the stack in our DFT code, 10 runs (260 atoms): 220 to 495 s each on 16 vCPUs (AMD EPYC, Intel Xeon)."]}